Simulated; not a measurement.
{"formula": "Cs3Rb2PuO6", "space_group": "C2/m", "property": "relaxed structure and formation energy", "method": {"name": "r²SCAN+U (U = 1 eV on Pu)", "program": "dft", "known_error": "On 18 oxides and halides of Np and Pu in our tests, each left out of the fit of its elements' energies, it missed measured formation enthalpies by 0.04 eV per atom on average, but, partly against estimated enthalpies, it put some halides 0.05 to 0.27 too low."}, "notes": ["A learned potential took the relaxation's first steps, and DFT finished it. No distortion of lower symmetry was looked for, except any that an order of spins or orbitals brings, so the crystal may be unstable against one.", "The values with spin–orbit coupling rest on a further run, with no atom moved and the spins started along c. All the others leave it out.", "The hull is built from a list of measured and predicted phases of these elements, in the same method. Most of those were relaxed by a learned potential and then loosely by DFT, which in a few left the potential's cell as it was.", "The energies of the metals with a U, and of O₂, F₂ and Cl₂, each have a shift that is fitted to measured formation enthalpies.", "The density takes Pu's mass number as 244.", "A label such as Cs1 counts that element's sites, in the structure's order.", "The formation energy is relative to bcc Cs, bcc Rb, Pu's fitted energy and O₂'s fitted energy.", "Our list of phases has no other structure of this formula, so none was compared.", "The moments on plutonium are the spins alone, without the orbital moment, which opposes the spin and is usually as large or larger. The real moments on plutonium, and their order, may be quite different, or they may vanish.", "Plutonium has no stable isotope, so this crystal is radioactive.", "The formation energy isn't corrected for spin–orbit coupling.", "In our tests on NpO₂ and PuO₂, the gap in r²SCAN+U was 0.9 to 1.4 eV too narrow (against the measured gaps in McCleskey et al., J. Appl. Phys. 113, 013515, 2013).", "With spin–orbit coupling a gap in r²SCAN+U is usually too narrow, so it needn't be nearer the real one than the gap without.", "r²SCAN+U can choose the wrong magnetic order, or give one to a crystal that really has none."], "caution": "Some of these results are doubtful; see the notes after them.", "values": {"formation_energy_eV_per_atom": -2.042, "energy_above_hull_meV_per_atom": 0, "band_gap_eV": 2.38, "gap_is_direct": false, "least_direct_gap_eV": 2.47, "density_g_per_cm3": 5.73, "volume_Å3_per_atom": 21.97, "magnetic_order": "ferromagnetic", "kind_of_order_is_decided_in_this_method": false, "net_moment_μB_per_formula_unit": 1.0, "band_gap_with_spin_orbit_eV": 1.93, "dimensions_of_bonding": 3, "is_polar": false, "nearest_neighbours_Å": {"Pu–O": 2.02, "Rb–O": 2.89, "Cs–O": 2.91}, "neighbours": {"Cs1": "6 O (4 at 2.93 and 2 at 3.54 Å)", "Cs2": "6 O (2 at 2.91, 2 at 2.92 and 2 at 3.56 Å)", "Rb": "6 O (2 at 2.89, 2 at 2.90 and 2 at 2.93 Å)", "Pu": "6 O (4 at 2.02 and 2 at 2.04 Å) [PuO₆ octahedron]", "O1": "1 Pu at 2.04 Å, 3 Cs (2 at 2.91 and 1 at 3.54 Å) and 2 Rb at 2.93 Å", "O2": "1 Pu at 2.02 Å, 2 Rb at 2.89 and 2.90 Å and 3 Cs (1 at 2.92, 1 at 2.93 and 1 at 3.56 Å)"}, "shortest_distances_of_other_pairs_Å": {"Cs–Cs": 3.89, "Rb–Rb": 3.93, "Cs–Rb": 3.94, "Rb–Pu": 3.95, "Cs–Pu": 3.98}, "lowest_mixture_of_other_formulas": [{"formula": "Cs5PuO6", "space_group": "C2/m", "share_of_atoms": 0.6, "formation_energy_eV_per_atom": -2.038, "structure_is_from": "Alexandria"}, {"formula": "Rb5PuO6", "space_group": "C2/m", "share_of_atoms": 0.4, "formation_energy_eV_per_atom": -2.041, "structure_is_from": "Alexandria"}], "energy_above_that_mixture_meV_per_atom": -3}, "structure": {"cell": {"a": 6.858, "b": 11.823, "c": 6.868, "beta": 108.78}, "sites": [["Cs", "2a", 0, 0, 0], ["Cs", "4g", 0, 0.3293, 0], ["Rb", "4h", 0, 0.166, 0.5], ["Pu", "2d", 0, 0.5, 0.5], ["O", "4i", 0.3222, 0, 0.6875], ["O", "8j", 0.1802, 0.3798, 0.6782]], "relaxed_in": "r²SCAN+U (U = 1 eV on Pu)", "before_relaxation": {"source": "a calculated one from the Alexandria database", "space_group": "C2/m", "cell": {"a": 6.944, "b": 12.014, "c": 6.957, "beta": 108.89}, "sites": [["Cs", "2a", 0, 0, 0], ["Cs", "4g", 0, 0.3329, 0], ["Rb", "4h", 0, 0.1667, 0.5], ["Pu", "2d", 0, 0.5, 0.5], ["O", "4i", 0.3224, 0, 0.6865], ["O", "8j", 0.1798, 0.3806, 0.6784]]}}, "notes_on_the_results": {"notes": ["The lowest orders that were compared lie within 1 meV per magnetic atom of each other, so in this method the crystal would order only below about 10 K, if at all, unless other pairs of spins couple more strongly.", "The magnetic order is undecided, since the lowest states are too close to rank with confidence.", "Occupations of the f shells' natural orbitals, out of 1 for each spin, with U = 1 eV on Pu: Pu, majority 0.99, 0.52, 0.51, 0.50, 0.23 × 2, 0.22 and minority 0.35 × 2, 0.33, 0.20 × 2, 0.19, 0.00. These 5f orbitals are found without spin–orbit coupling, which would mix them, so the real states are combinations of them.", "The electrons with a U may settle in several states, and this is the lowest that a search found in this cell.", "The band gap runs from the top of the valence bands at the zone-boundary point k = (0.5, 0.5, −0.5) in the minority spin to the bottom of the conduction bands at the zone-boundary point k = (0, 0, 0.5) in the other. The least direct gap within one spin lies at the zone-boundary point k = (0.5, 0.5, −0.5). Here k is in the reciprocal axes of the conventional cell."]}, "run_times": {"relaxation_and_ground_state": ["The learned potential PET-OMat, first guess at the structure, which DFT may not use (12 atoms): 6 s on 4 vCPUs (Intel Xeon).", "r²SCAN+U single point, 12 runs: from 12 s (12 atoms, 3×3×3 k-mesh, light settings) to 46 s (12 atoms, 32 k-points, spin-polarised) on 4 vCPUs (Intel Xeon), summing to 6.0 min.", "r²SCAN+U single point, 6 runs (spin-polarised): from 7 s (24 atoms, 18 k-points, light settings) to 98 s (24 atoms, 90 k-points) on 16 vCPUs, summing to 3.5 min.", "r²SCAN+U search for the lowest filling of the orbitals, 2 runs (12 atoms, 12 k-points, spin-polarised, light settings): 18 s to 2.0 min each on 4 vCPUs (Intel Xeon).", "r²SCAN+U relaxation (12 atoms, 32 k-points, spin-polarised, 5 steps): 59 s on 16 vCPUs (Intel Xeon).", "r²SCAN+U single point with band energies, 2 runs (12 atoms, 180 k-points, spin-polarised): 35 s (bands at 18 k-points) and 42 s (bands at 69 k-points) on 16 vCPUs (Intel Xeon).", "r²SCAN+U single point with band energies (12 atoms, 3×3×3 k-mesh, bands at 11 k-points, spin-polarised): 39 s on 4 vCPUs (Intel Xeon).", "r²SCAN+U+SOC single point with band energies, 2 runs (12 atoms, 3×3×3 k-mesh): 24 s (bands at 11 k-points) and 5.4 min (with a search for the band edges over many further k-points) on 16 vCPUs.", "Together these used 3.7 vCPU-hours."]}}